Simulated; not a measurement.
{"formula": "BaAg2(CO3)2", "space_group": "P-3", "property": "one free layer's structure and bands, and the energy to peel it off the crystal", "method": {"name": "r²SCAN+rVV10, with HSE06 for the gap that is marked so", "program": "dft", "known_error": "In our tests its exfoliation energies lay within the wide scatter of measurements for three crystals and 35% under the one measurement for a fourth, the gaps of 11 monolayers were on average a fifth narrower than tunnelling spectra give on a substrate (which itself narrows them), and the ionisation energies of three dichalcogenides were within 0.15 eV of the usual values on a substrate, so that with the narrow gaps their affinities came out 0.4 to 0.6 eV too large, while wide-gap BN's ionisation energy was 1.5 eV too small. Those tests were all without HSE06."}, "notes": ["The layer's values leave out spin–orbit coupling.", "The layer was relaxed with about 14 Å of vacuum between its images, keeping its symmetry, and wasn't tested for distortions or unstable vibrations. Its cell is converged to about 0.3% by its stress, with any steps made between relaxations in fixed cells.", "The space group and the ground state are the bulk crystal's, as are the sizes of the errors in the later notes, though their warnings about the method hold for the layer too.", "The remaining notes are on the crystal's structure and ground state.", "r²SCAN+rVV10 puts Cu's and Ag's filled d levels too high, so such a compound's gap is typically 0.8 to 1.5 eV too narrow, and can close."], "caution": "Some of these results are doubtful; see the notes after them.", "structure": {"free_layer": {"layer_group_in_its_standard_setting": "p-3", "cell": {"a": 5.515, "b": 5.515, "gamma": 120.0}, "columns": ["element", "x", "y", "height_Å"], "atoms": [["Ag", 0.3333, 0.6667, -1.776], ["Ag", 0.6667, 0.3333, 1.776], ["Ba", 0.0, 0.0, 0.0], ["C", 0.6667, 0.3333, -1.632], ["C", 0.3333, 0.6667, 1.632], ["O", 0.4232, 0.3116, -1.621], ["O", 0.6884, 0.1117, -1.621], ["O", 0.8883, 0.5768, -1.621], ["O", 0.1117, 0.4232, 1.621], ["O", 0.3116, 0.8883, 1.621], ["O", 0.5768, 0.6884, 1.621]], "relaxed_in": "r²SCAN+rVV10"}, "bulk_crystal": {"cell": {"a": 5.559, "c": 6.161}, "sites": [["Ag", "2d", "1/3", "2/3", 0.2919], ["Ba", "1a", 0, 0, 0], ["C", "2d", "1/3", "2/3", 0.7444], ["O", "6g", 0.1117, 0.4261, 0.7451]], "relaxed_in": "r²SCAN+rVV10", "starting_structure": "a calculated one from the Alexandria database"}}, "values": {"exfoliation_energy_meV_per_Å2": 22.0, "exfoliation_energy_meV_per_atom": 54, "exfoliation_energy_from_a_better_stacking_meV_per_Å2": 31.7, "layer_band_gap_eV": 3.12, "layer_gap_is_direct": false, "layer_least_direct_gap_eV": 3.76, "layer_valence_top_at": "M", "layer_conduction_bottom_at": "Γ", "layer_band_gap_hse06_eV": 4.37, "layer_ionisation_energy_eV": 5.97, "layer_electron_affinity_eV": 2.85, "layer_magnetic_order": "none", "layer_thickness_between_outermost_nuclei_Å": 3.55, "layer_strain_when_freed_percent": -0.8, "layer_spacing_in_the_crystal_Å": 6.16, "shortest_contact_between_layers_Å": 2.79}, "ground_state": {"method": "r²SCAN+rVV10", "program": "dft", "energy_above_hull_meV_per_atom": 121, "magnetic_order": "none"}, "notes_on_the_results": {"notes": ["By an estimate from runs of rigid layers, the crystal would gain 9.7 meV/Å² by sliding its layers to another stacking.", "Where the edges lie is less sure than the gap, since other valleys may come close.", "In HSE06, by the DFT code, at the same positions and without spin–orbit coupling, the layer's gap is 4.37 eV, indirect by 0.66 eV. The crystal's gap in HSE06 is 4.09 eV.", "The shortest contact between the crystal's layers is Ag–C, which may be partly a chemical bond, unlike those in the van der Waals crystals of our tests.", "The longer bonds between the layers would make the crystal count as three-dimensional if all were about 0.1 Å shorter, so calling it layered says little about how firmly the layers hold."]}, "run_times": {"this_property": ["r²SCAN+rVV10 single point, 43 runs (11 atoms): from 7 s to 14 s (both of those: 80 k-points) on 4 vCPUs, summing to 8.2 min.", "r²SCAN+rVV10 relaxation in a fixed cell, 3 runs (11 atoms, 16 k-points, cell with vacuum, 5 steps): 13 to 16 s each on 4 vCPUs (AMD EPYC), summing to 43 s.", "r²SCAN+rVV10 single point with band energies, 2 runs (11 atoms, 16 k-points, cell with vacuum): 8 s (bands at 40 k-points) and 9 s (bands at 43 k-points) on 16 vCPUs (AMD EPYC).", "r²SCAN+rVV10 single point with band energies, 4 runs (11 atoms, 16 k-points, cell with vacuum): from 10 s (bands at 10 k-points) to 18 s (bands at 19 k-points) on 4 vCPUs (AMD EPYC), summing to 57 s.", "HSE06 single point with band energies (11 atoms, 12 k-points, bands at 2 k-points, cell with vacuum): 22 s on 16 vCPUs (AMD EPYC).", "HSE06 single point (11 atoms, 4×4×4 k-mesh): 12 s on 16 vCPUs (AMD EPYC).", "Together these used 53 vCPU-minutes."]}}